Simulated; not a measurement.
{"formula": "Mg3Pd3Ga", "space_group": "R-3m", "property": "optical response and colour of a metal", "method": {"name": "r²SCAN", "program": "dft", "known_error": "In our tests on 21 metals, its reflectance near 633 nm missed the measured one by 4 percentage points in the median, but by 19 to 28 in copper, TiN and AuAl₂, and in an earlier test by 38 in VN."}, "notes": ["The spectrum is that of independent particles, without local fields or spin–orbit coupling. The free electrons' damping isn't calculated, but taken as 0.1 eV. The transitions between bands are smeared by 0.1 eV, and their lifetimes, which would smooth peaks and dips, are left out.", "A reflectance is a flat surface's at normal incidence, and the colour is that of its mirror reflection in daylight. They and ε are means over polarisations. The film is free-standing and has that mean ε, and the sunlight is AM1.5G. The sphere is far smaller than the wavelength, and a value for a range is a mean over photon energy. The dip is the lowest clear local minimum from 390 to 750 nm, and its place is only rough.", "The lowest plasmon is taken as the first energy at which ε₁ rises through zero with an ε₂ under 2, or under 5 if that zero is sharp. The strongest peak of energy loss can lie far higher. Over 8 eV ε₁ often grazes zero, so the plasmon can be many eV wide, and another zero could have counted. Its energy hasn't been tested against measurement."], "structure": {"cell": {"a": 8.671, "c": 5.511}, "sites": [["Mg", "9d", 0.5, 0, 0.5], ["Pd", "9e", 0.5, 0, 0], ["Ga", "3b", 0, 0, 0.5]], "relaxed_in": "r²SCAN", "starting_structure": "a calculated one from the Alexandria database"}, "values": {"unscreened_plasma_energy_of_free_electrons_eV": 5.68, "least_unscreened_plasma_energy_over_polarisations_eV": 5.58, "polarisation_of_plasmon_and_onset": "none, as they are those of the mean ε", "lowest_plasmon_eV": 12.47, "interband_onset_eV": null, "reflectance_percent": {"450 nm": 41, "550 nm": 71, "633 nm": 79, "650 nm": 79}, "permittivity_at_633_nm": {"ε1": -14, "ε2": 7.5}, "dip_in_reflectance": {"wavelength_nm": 440, "reflectance_percent": 40}, "interband_ε2": {"0.5 eV": 64, "0.75 eV": 57, "1 eV": 46, "1.25 eV": 25, "1.5 eV": 15, "2 eV": 6.6, "3 eV": 7.1, "5 eV": 4.4}, "plasmonic_quality_−ε1/ε2_at_633_nm": 1.8, "colour_CIELAB": {"L*": 87, "a*": -1, "b*": 23, "C*": 23}, "sunlight_absorbed_by_an_opaque_piece_percent": 26, "daylight_through_a_10_nm_film_percent": 47, "width_of_hyperbolic_range_eV": 0.0, "absorption_of_a_small_sphere_in_water_um2_per_um3": {"400 to 700 nm": 33, "700 to 1350 nm": 2.9}, "mean_interband_ε2_from_800_to_2500_nm": 41}, "ground_state": {"method": "r²SCAN", "program": "dft", "energy_above_hull_meV_per_atom": 59, "magnetic_order": "none"}, "notes_on_the_results": {"notes": ["The free electrons' plasma energy is 5.68 eV (5.6 across c and 5.9 along c). The mean ε₁ first rises through zero at 7.70 eV, but with an ε₂ of 2.3 that is too damped to count as a plasmon. With such a loss a zero counts only if its width is under a fifth of its energy, and this one's width is more than that energy. The lowest zero that is sharp, or has little loss, is the plasmon at 12.47 eV.", "Up to 8 eV, the mean ε₂ of the transitions between bands has a local peak of 7.2 at 3.2 eV. It is already over 1 at 0.3 eV, the lowest energy that is looked at, so no onset is given. A clear window, in which it stays under 1 just above the plasmon, is looked for only where the plasmon lies under 5 eV.", "At 633 nm, depending on the polarisation, it reflects 80% across c and 76% along c, a contrast of 4 points.", "Between 0.5 and 5 eV, a small sphere of it in water absorbs with its most prominent peak at 2.64 eV, where its cross-section for each volume is 55 μm² per μm³ and ε is −2.0 + 4.4i for the polarisation that absorbs most. By 5 eV that cross-section has risen further, to 98. The sphere's plasmon needs ε₁ near −3.5 and a small ε₂.", "From 7.49 eV to 8 eV, the highest that is looked at, ε₁ is negative for one polarisation and positive for another, and that is the widest of several such stretches. But to count as hyperbolic it has to be larger in size than ε₂ in both, and no such range is 0.05 eV wide. Within that stretch it comes nearest at 7.63 eV, where ε is −0.13 + 2.2i across c and 0.13 + 2.3i along c."]}, "run_times": {"this_property": ["r²SCAN single point with independent-particle optics (7 atoms, 8×8×8 k-mesh, 101 bands, k·p interpolation between the k-points): 79 s on 4 vCPUs (AMD EPYC)."]}}